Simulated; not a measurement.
{"formula": "YMg3Pd4", "space_group": "P4/mmm", "property": "orbital make-up of the electronic states", "method": {"name": "r²SCAN, with Löwdin's projections of the states", "program": "our DFT code", "known_error": "In our tests on 61 crystals, our DFT code and VASP agreed within 0.05 eV on a centre and 1 point on a share nine times in ten, but another choice of orbitals often changes a share by 10 to 60% of itself, and typically moves a centre by 0.1 eV, or by 0.3 for an early metal's d and 0.7 for a metal's p."}, "notes": ["Our DFT code projects the states on free atoms' orbitals, made orthogonal by Löwdin's method, and our own script averages over energy, so counts and shares are approximate.", "A shell's centre is the mean energy of the middle 80% of its filled states, over all its element's atoms, and its marks are the means around their 10% and 90% points. Its count includes its share of the bonds, so a formally empty shell has one too.", "Energies are from the Fermi level, and states are counted down to −12 eV, or −17 for Y 4d. A shell may have gaps between its marks, so its centre is a mean and needn't be a level. Weight in a distant band can pull a mark far out, and the centre too.", "Densities of states are of both spins, and are converged to about 5%, except beside narrow peaks and in dips. Those at the Fermi level are averaged over about 0.1 eV, so beside a steep edge they take in its tail.", "The d shell of Y is wide enough to take in part of the neighbours' states, so its weight in the filled states and at the Fermi level can be too high."], "caution": "Some of these results are doubtful; see the notes after them.", "structure": {"cell": {"a": 4.647, "c": 6.408}, "sites": [["Y", "1a", 0, 0, 0], ["Mg", "1b", 0, 0, 0.5], ["Mg", "1c", 0.5, 0.5, 0], ["Mg", "1d", 0.5, 0.5, 0.5], ["Pd", "4i", 0, 0.5, 0.2661]], "relaxed_in": "r²SCAN", "starting_structure": "a calculated one from the Alexandria database"}, "values": {"filled_shells": {"Y 4d": {"electrons_per_atom": 2.2, "centre_eV": -2.83, "lower_mark_eV": -4.7, "upper_mark_eV": -0.4}, "Pd 4d": {"electrons_per_atom": 9.5, "centre_eV": -3.3, "lower_mark_eV": -4.4, "upper_mark_eV": -2.3}}, "states_at_the_fermi_level_per_eV_per_atom": 0.31, "mean_states_per_eV_per_atom_in_ranges_from_the_fermi_level": {"−1.5 to 0 eV": 0.31, "−0.3 to 0 eV": 0.35, "0 to 0.3 eV": 0.35, "0 to 1.5 eV": 0.42}, "shares_at_the_fermi_level_percent": {"Pd 4d": 21, "Y 4d": 20, "the rest": 59}, "states_at_the_fermi_level_per_eV_per_atom_of_its_element": {"Y 4d": 0.51, "Pd 4d": 0.13}}, "ground_state": {"method": "r²SCAN", "program": "our DFT code", "energy_above_hull_meV_per_atom": 24, "magnetic_order": "none"}, "notes_on_the_results": {"notes": ["Within 1.5 eV of the Fermi level the density of states, per eV and atom and averaged over about 0.1 eV, is highest (0.49) at +0.40 eV. Within 1.5 eV of the Fermi level it is lowest (0.23) at −1.05 eV.", "The rest of the states lies in shells that aren't named, such as most elements' outer s, or in no orbital, as between the atoms. At the Fermi level it is so large that the named shells are a poor description. Most metals' empty p shells aren't projected on, so their neighbours' counts and shares take in part of that weight."]}, "run_times": {"this_property": ["Our DFT code, r²SCAN single point with density of states (8 atoms, 384 k-points, 1,960-point k-mesh for the density of states): 44 s on 4 vCPUs (AMD EPYC)."]}}